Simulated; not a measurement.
{"formula": "LaAu4In", "space_group": "F-43m", "property": "relaxed structure and formation energy", "method": {"name": "r²SCAN", "program": "dft", "known_error": "On alloys and other crystals with few anions or none in our tests, it missed measured formation enthalpies by 0.05 eV per atom and volumes by 1.5% on average. Its competing phases and elements may have used any of our builds. Put on one zero, their energies agreed within 0.13 meV per atom in nine of ten, but about one magnetic run in fifty ended in another state."}, "notes": ["A learned potential took the relaxation's first steps, and DFT finished it. No distortion of lower symmetry was looked for, except any that an order of spins or orbitals brings, so the crystal may be unstable against one.", "The values with spin–orbit coupling rest on a further run, with no atom moved. All the others leave it out.", "The hull is built from a list of measured and predicted phases of these elements, in the same method. Most of those were relaxed by a learned potential and then loosely by DFT, which in a few left the potential's cell as it was.", "In our tests the cohesive energies of 22 transition metals missed by 0.4 eV per atom on average, and a compound carries its elements' errors in proportion.", "The states at the Fermi level are averaged over about 0.1 eV.", "The formation energy is relative to double hcp La, fcc Au and tetragonal In.", "Our list of phases has no other structure of this formula, so none was compared."], "structure": {"cell": {"a": 7.989}, "sites": [["La", "4a", 0, 0, 0], ["Au", "16e", 0.6245, 0.6245, 0.6245], ["In", "4c", 0.25, 0.25, 0.25]], "relaxed_in": "r²SCAN", "before_relaxation": {"source": "a calculated one from the Alexandria database", "space_group": "F-43m", "cell": {"a": 8.055}, "sites": [["La", "4a", 0, 0, 0], ["Au", "16e", 0.6246, 0.6246, 0.6246], ["In", "4c", 0.25, 0.25, 0.25]]}}, "values": {"formation_energy_eV_per_atom": -0.522, "energy_above_hull_meV_per_atom": 106, "cohesive_energy_eV_per_atom": 3.86, "band_gap_eV": 0.0, "states_at_fermi_level_per_eV_per_atom": 0.14, "unenhanced_sommerfeld_coefficient_mJ_per_K2_per_mol_of_atoms": 0.33, "density_g_per_cm3": 13.57, "volume_Å3_per_atom": 21.24, "magnetic_order": "none", "formation_energy_with_spin_orbit_eV_per_atom": -0.531, "band_gap_with_spin_orbit_eV": 0.0, "states_at_fermi_level_with_spin_orbit_per_eV_per_atom": 0.17, "dimensions_of_bonding": 3, "is_polar": false, "nearest_neighbours_Å": {"Au–Au": 2.81, "Au–In": 3.31, "La–Au": 3.31}, "neighbours": {"La": "12 Au at 3.31 Å and 4 In at 3.46 Å", "Au": "6 Au (3 at 2.81 and 3 at 2.83 Å), 3 In at 3.31 Å and 3 La at 3.31 Å [icosahedron]", "In": "12 Au at 3.31 Å and 4 La at 3.46 Å"}, "lowest_mixture_of_other_formulas": [{"formula": "LaAu5In", "space_group": "P4/nmm", "share_of_atoms": 0.675, "formation_energy_eV_per_atom": -0.573, "structure_is_by_analogy": true}, {"formula": "La4Au10In3", "space_group": "Cmce", "share_of_atoms": 0.298, "formation_energy_eV_per_atom": -0.781, "structure_is_by_analogy": true}, {"formula": "AuIn2", "space_group": "Fm-3m", "share_of_atoms": 0.026, "formation_energy_eV_per_atom": -0.312, "structure_is_from": "the Materials Project"}], "energy_above_that_mixture_meV_per_atom": 106}, "notes_on_the_results": {"notes": ["No lower state came from starting with parallel or opposed spins.", "It has no gap, as the valence and conduction bands overlap, by at least 0.24 eV.", "With spin–orbit coupling it has no gap, as the valence and conduction bands overlap by at least 0.35 eV. Without it there is none, as they overlap by at least 0.24 eV. The two overlaps come from different k-points, so a change in them needn't all be the coupling's."]}, "run_times": {"relaxation_and_ground_state": ["The learned potential PET-MAD, first guess at the structure, which DFT may not use (6 atoms): 12 s on 4 vCPUs (AMD EPYC).", "r²SCAN single point, 9 runs: from 7 s (6 atoms, 432 k-points, light settings) to 37 s (12 atoms, 216 k-points, spin-polarised, light settings) on 4 vCPUs (AMD EPYC), summing to 1.8 min.", "r²SCAN single point (12 atoms, 256 k-points, spin-polarised, light settings): 15 s on 16 vCPUs (AMD EPYC).", "r²SCAN relaxation (6 atoms, 7×7×7 k-mesh, 4 steps): 11 s on 4 vCPUs (AMD EPYC).", "r²SCAN single point with band energies, 4 runs (6 atoms, 7×7×7 k-mesh): from 11 s (bands at 22 k-points) to 29 s (bands at 200 k-points) on 4 vCPUs (AMD EPYC), summing to 67 s.", "r²SCAN single point with density of states (6 atoms, 5×5×5 k-mesh, 10×10×10 k-mesh for the density of states): 11 s on 4 vCPUs (AMD EPYC).", "r²SCAN+SOC single point with density of states (6 atoms, 5×5×5 k-mesh, 10×10×10 k-mesh for the density of states): 23 s on 16 vCPUs (AMD EPYC).", "r²SCAN+SOC single point with band energies (6 atoms, 5×5×5 k-mesh, bands at 10 k-points): 15 s on 4 vCPUs (AMD EPYC).", "Together these used 25 vCPU-minutes."]}}